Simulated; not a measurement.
{"formula": "CePaO4", "space_group": "R-3m", "property": "relaxed structure and formation energy", "method": {"name": "r²SCAN", "program": "dft", "known_error": "On compounds of Pa to Cm in our tests, with or without rVV10, it missed over 50 measured formation enthalpies by 0.07 to 0.08 eV per atom and 147 volumes by 2.2% on average. Its competing phases and elements may have used any of our builds. Put on one zero, their energies agreed within 0.13 meV per atom in nine of ten, but about one magnetic run in fifty ended in another state."}, "notes": ["A learned potential took the relaxation's first steps, and DFT finished it. No distortion of lower symmetry was looked for, except any that an order of spins or orbitals brings, so the crystal may be unstable against one.", "The values with spin–orbit coupling rest on a further run, with no atom moved and the spins started along c. All the others leave it out. With Pa to Cm we haven't tested the coupling's effect on the formation energy against measurement, and it can differ much between functionals and between programs.", "The hull is built from a list of measured and predicted phases of these elements, in the same method. Most of those were relaxed by a learned potential and then loosely by DFT, which in a few left the potential's cell as it was.", "In our tests the cohesive energies of Th to Cm missed by up to 1 eV per atom.", "A label such as O1 counts that element's sites, in the structure's order.", "The formation energy is relative to fcc Ce, tetragonal Pa and O₂ molecules.", "Few compounds of Pa have been made, so a missing competing phase is likelier than usual.", "r²SCAN leaves the 4f electron of trivalent Ce at the Fermi level, which can make an insulator a metal. A partly filled 4f shell has several states in r²SCAN, and a calculation can end in one that is up to 0.1 eV per atom above the lowest.", "Protactinium has no stable isotope, so this crystal is radioactive.", "Its gap is called direct or indirect in the zone of the magnetic cell, which is twice as large as the crystal's primitive cell and folds its bands.", "Its two gaps alone don't show whether spin–orbit coupling has inverted the bands.", "Beside the open 4f shell of trivalent Ce, Eu or Yb, the gap in r²SCAN usually opens at the 4f levels, and was 4 to 8 times too narrow in our tests on five oxides.", "r²SCAN can choose the wrong magnetic order, or give one to a crystal that really has none.", "The moment on Ce is the spin alone, without the orbital moment, which opposes the spin and is usually larger."], "caution": "Some of these results are doubtful; see the notes after them.", "values": {"formation_energy_eV_per_atom": -3.968, "energy_above_hull_meV_per_atom": 0, "cohesive_energy_eV_per_atom": 7.59, "band_gap_eV": 0.17, "gap_is_direct": false, "least_direct_gap_eV": 0.19, "density_g_per_cm3": 8.69, "volume_Å3_per_atom": 13.85, "magnetic_order": "antiferromagnetic", "kind_of_order_is_decided_in_this_method": false, "net_moment_μB_per_formula_unit": 0.0, "formation_energy_with_spin_orbit_eV_per_atom": -3.982, "band_gap_with_spin_orbit_eV": 0.11, "dimensions_of_bonding": 3, "is_polar": false, "nearest_neighbours_Å": {"Pa–O": 2.19, "Ce–O": 2.45}, "neighbours": {"Ce": "8 O (6 at 2.45 and 2 at 2.51 Å) [CeO₈ cube]", "Pa": "8 O (2 at 2.19 and 6 at 2.34 Å) [PaO₈ cube]", "O1": "3 Pa at 2.34 Å and 1 Ce at 2.51 Å", "O2": "1 Pa at 2.19 Å and 3 Ce at 2.45 Å"}, "shortest_distances_of_other_pairs_Å": {"Ce–Pa": 3.87, "Ce–Ce": 3.9, "Pa–Pa": 3.9}, "lowest_mixture_of_other_formulas": [{"formula": "Ce3Pa2O10", "space_group": "P-1", "share_of_atoms": 0.5, "formation_energy_eV_per_atom": -3.943, "structure_is_by_analogy": true}, {"formula": "Ce2Pa3O10", "space_group": "C2/m", "share_of_atoms": 0.5, "formation_energy_eV_per_atom": -3.94, "structure_is_by_analogy": true}], "energy_above_that_mixture_meV_per_atom": -27}, "structure": {"cell": {"a": 3.902, "c": 18.916}, "sites": [["Ce", "3a", 0, 0, 0], ["Pa", "3b", 0, 0, 0.5], ["O", "6c", 0, 0, 0.1329], ["O", "6c", 0, 0, 0.3842]], "relaxed_in": "r²SCAN", "before_relaxation": {"source": "a calculated one from the Alexandria database", "space_group": "R-3m", "cell": {"a": 3.902, "c": 18.875}, "sites": [["Ce", "3a", 0, 0, 0], ["Pa", "3b", 0, 0, 0.5], ["O", "6c", 0, 0, 0.131], ["O", "6c", 0, 0, 0.3819]]}}, "notes_on_the_results": {"notes": ["Through its 8 O, Ce shares edges with 6 Ce and 6 Pa. Through its 8 O, Pa shares edges with 6 Ce and 6 Pa.", "Another structure of this formula, one from the Materials Project in space group P4/mmm, lies 23 meV per atom above the crystal.", "Not all of this formula's structures in our list were calculated, and another may lie nearer to the crystal in energy than the one that is 23 meV per atom higher.", "The relaxed crystal is itself among the listed phases, one from Alexandria.", "The magnetic order is undecided, since the lowest states are too close to rank with confidence."]}, "run_times": {"relaxation_and_ground_state": ["The learned potential PET-MAD, first guess at the structure, which DFT may not use (6 atoms): 12 s on 4 vCPUs (Intel Xeon).", "r²SCAN single point, 11 runs (spin-polarised): from 16 s (6 atoms, 108 k-points) to 4.9 min (12 atoms, 100 k-points, light settings) on 4 vCPUs, summing to 15 min.", "r²SCAN single point, 3 runs (24 atoms, 64 k-points, spin-polarised, light settings): 62 s to 3.5 min each on 16 vCPUs, summing to 6.3 min.", "r²SCAN relaxation (6 atoms, 500 k-points, spin-polarised, 7 steps): 37 s on 16 vCPUs (Intel Xeon).", "r²SCAN single point (6 atoms, 196 k-points, light settings): 6 s on 4 vCPUs (AMD EPYC).", "r²SCAN single point with band energies (12 atoms, 256 k-points, bands at 89 k-points, spin-polarised): 17 s on 16 vCPUs (AMD EPYC).", "r²SCAN single point with band energies, 2 runs (12 atoms, spin-polarised): 20 s (100 k-points, bands at 8 k-points) and 36 s (256 k-points, bands at 13 k-points) on 4 vCPUs (AMD EPYC).", "r²SCAN+SOC single point with band energies, 2 runs (12 atoms, 100 k-points): 43 s (bands at 8 k-points) and 2.2 min (with a search for the band edges over many further k-points) on 16 vCPUs (AMD EPYC).", "Together these used 3.8 vCPU-hours."]}}